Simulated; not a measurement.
{"formula": "HgZr(AsO4)2", "space_group": "C2/m", "property": "Bader charges", "method": {"name": "r²SCAN, with Bader's analysis of the density", "program": "our DFT code", "known_error": "In our tests on over 100 crystals, our DFT code's and VASP's mean charges of an element differed by 0.01 e in the median, and by about 0.3 e at most, in perchlorates, where our DFT code's match a calculation with all the electrons."}, "notes": ["Sites are numbered by element in the order of the structure's list, and are given only where an element's atoms differ by 0.05 e or more.", "A Bader charge is not an oxidation state: in a salt it's usually smaller, and in an alloy it also counts how the atoms share the space.", "Our own script averages the atoms' charges, and gives any maximum of the density on a bond between two like atoms of a non-metal or metalloid to those atoms.", "The values leave out spin–orbit coupling.", "The remaining notes are on the crystal's structure and ground state.", "The gap in r²SCAN is typically 20 to 30% too narrow, by our tests."], "structure": {"cell": {"a": 8.936, "b": 5.674, "c": 7.616, "beta": 99.95}, "sites": [["Hg", "2a", 0, 0, 0], ["Zr", "2c", 0, 0, 0.5], ["As", "4i", 0.3253, 0, 0.2772], ["O", "4i", 0.2105, 0, 0.4292], ["O", "4i", 0.2292, 0, 0.0656], ["O", "8j", 0.0629, 0.259, 0.6964]], "relaxed_in": "r²SCAN", "starting_structure": "a calculated one, made by putting other elements into a structure from the Materials Project or the Crystallography Open Database and relaxing it with the learned potential PET-OMat"}, "values": {"mean_charges_e": {"Hg": 1.15, "Zr": 2.79, "As": 2.89, "O": -1.22}, "charges_of_unlike_sites_e": {"O1": -1.26, "O2": -1.09, "O3": -1.26}, "mean_basin_volumes_Å3": {"Hg": 23.1, "Zr": 10.0, "As": 7.8, "O": 16.4}}, "ground_state": {"method": "r²SCAN", "program": "our DFT code", "energy_above_hull_meV_per_atom": 0, "magnetic_order": "none"}, "notes_on_the_results": {"notes": ["The basins leave out 5% of the cell, where the density is under 0.001 electrons per bohr³."]}, "run_times": {"this_property": ["Our DFT code, r²SCAN single point with Bader charges (12 atoms, 196 k-points): 23 s on 4 vCPUs (Intel Xeon)."]}}